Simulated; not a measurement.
{"title": "The residual resistivity of W (bcc) with Zr on sites of W, 3.0 for each 100 of all its sites", "composition, at.%": {"W": 97.0, "Zr": 3.0}, "the perfect crystal": "W (bcc), Im-3m (229)", "series": ["The residual resistivity of W (bcc) with Zr on sites of W", "The residual resistivity of W (bcc) with defects, about 3 for each 100 of all the crystal's sites", "The residual resistivity of metals with Zr on sites of the host, about 3 for each 100 of all the crystal's sites"], "method": "The Kubo–Greenwood formula, summed by our own script on the levels and velocities of plane-wave PAW DFT in VASP 6.6.1, in r²SCAN, PBEsol and LDA, all on structures that PBEsol relaxed at 400 eV on 2×2×2 k-points. Each method has one self-consistent run on each cell, on 8 other inequivalent k-points, at 400 eV, with a Gaussian smearing of 0.1 eV and the PBE PAW datasets Zr_sv and W. The runs have no spin, and no moments were tried. A periodic cell conducts perfectly by itself, so each one's conductivity, as a mean over directions, was summed with an added scattering rate η of 0.1 to 0.5 eV (a Lorentzian's half width), and fitted to 1/(ρ + aη) + cη. The result is the cells' mean ρ, and the extrapolation is our own. The atoms are at rest, so it leaves out phonons, as well as grain boundaries, surfaces, spin–orbit coupling and localisation beyond the cell.", "structures found by": "Three supercells of different shapes each had 200 W sites. In each, 6 random W atoms were replaced by Zr. Each cell was shaken and relaxed on the learned potential PET-MAD, and PBEsol then relaxed its atoms and its cell. The disorder is frozen in, and wasn't annealed. We didn't calculate whether the crystal would hold so much, or would hold it in this form, so a real film may instead have other defects, clusters or a second phase.", "our tests": "We compared about 680 of our results with about 3 defects for each 100 sites, in PBEsol, with the dilute limit by another method and program, which they needn't match exactly. In hosts with ample carriers, about 530 defects with no spin gave a median of 0.99 times that limit, with four fifths between 0.78 and 1.22 times, and all between 0.3 and 2.5. Another 70 weak scatterers, whose limit is under 5 µΩ·cm, gave 0.8 to 2.3 times, and 34 that were run with spin 0.2 to 1.9. In semimetals and other hosts with few carriers, 46 gave 0.1 to 3.3 times. That leaves out the cases that we call unresolved and ten whose guests lay in another place, and no larger amount was compared. The functionals share these errors, so their spread is no bound on them.", "lab check": "This method narrowly passed its lab check on crystals. r²SCAN (or PBEsol, for three with moments) was off by a factor of 1.32 on average, where our limit for passing is 1.35, against the measured residual resistivities of 21 crystals with 2 to 26% of vacancies or solutes. It gave 0.6 to 1.3 times the measured value, but 3.5 times for one nitride whose perfect crystal is unstable. It put in the right order all ten pairs that differ only in amount, and whose measured values differ by over 20%. None had interstitials or exchanged atoms, and none was of NiAl, TiN, Ru, Mo, Rh or Ir.", "doubts": ["Spin–orbit coupling, which these values lack, raised the resistivity of a lone defect of their sort by 40% in our other runs.", "Some of these results are doubtful; see the notes after them."], "results": {"r²SCAN": {"the residual resistivity, in µΩ·cm": 3.9, "the same from each cell alone, µΩ·cm": [4.0, 3.4, 4.3], "the same from η of 0.2 to 0.6 eV, µΩ·cm": 4.7, "the same for the perfect crystal, which should give zero, µΩ·cm": 0.1, "states at the Fermi level, per eV and atom": 0.39, "the perfect crystal's states there": 0.4}, "PBEsol": {"the residual resistivity, in µΩ·cm": 3.7, "the same from each cell alone, µΩ·cm": [3.7, 3.4, 4.0], "the same from η of 0.2 to 0.6 eV, µΩ·cm": 4.5, "the same for the perfect crystal, which should give zero, µΩ·cm": 0.1, "states at the Fermi level, per eV and atom": 0.42, "the perfect crystal's states there": 0.44}, "LDA": {"the residual resistivity, in µΩ·cm": 3.6, "the same from each cell alone, µΩ·cm": [3.7, 3.1, 4.1], "the same from η of 0.2 to 0.6 eV, µΩ·cm": 4.4, "the same for the perfect crystal, which should give zero, µΩ·cm": 0.1, "states at the Fermi level, per eV and atom": 0.42, "the perfect crystal's states there": 0.45}}, "the methods' range, as % of their mean": 8, "the resistivity over the number of defects for each 100 of all the sites, µΩ·cm": {"r²SCAN": 1.3, "PBEsol": 1.2, "LDA": 1.2}, "each element's rough share of the states at the Fermi level within the atoms' spheres, in r²SCAN, %": {"W": 98, "Zr": 2}, "the relaxed cells, in PBEsol": {"density, g/cm³": 19.2, "the perfect crystal's density, g/cm³": 19.7, "swelling over the perfect crystal with as many sites, % by volume (unsure by 0.5 points or more)": 0.7, "the largest principal strain of any cell against the perfect crystal, at equal volumes, % (unsure by up to 2 points)": 0.1, "rms move of the atoms from their sites, Å": 0.02, "shortest and typical distance from an atom of the first element to the nearest of the second, Å": {"Zr–Zr": [2.77, 5.37], "Zr–W": [2.73, 2.76], "W–W": [2.64, 2.71]}}, "the first cell": {"vectors, Å": [[-3.143, -6.299, -12.61], [3.146, -12.599, 6.304], [-14.185, -1.576, 4.74]], "atoms, Å": [["Zr", -7.87, -11.02, -4.73], ["Zr", -9.46, -15.75, 0.01], ["Zr", -4.73, -11.02, 1.58], ["Zr", -12.61, -6.3, 3.16], ["Zr", -9.47, -3.16, 3.17], ["Zr", -7.87, -1.56, 1.57], ["W", -9.48, -18.86, -3.12], ["W", -7.87, -17.31, -4.73], ["W", -6.3, -15.75, -6.3], ["W", -6.27, -18.87, -3.12], ["W", -4.72, -17.32, -4.73], ["W", -3.15, -15.75, -6.3], ["W", -1.58, -14.17, -7.88], ["W", -1.57, -17.32, -4.73], ["W", -14.18, -14.18, -4.71], ["W", -12.61, -12.61, -6.28], ["W", -14.19, -17.32, -1.57], ["W", -12.62, -15.75, -3.15], ["W", -11.04, -14.18, -4.73], ["W", -9.47, -12.62, -6.32], ["W", -7.86, -11.02, -7.89], ["W", -6.28, -9.45, -9.46], ["W", -4.71, -7.88, -11.03], ["W", -12.62, -18.91, 0.01], ["W", -11.06, -17.34, -1.59], ["W", -9.46, -15.74, -3.16], ["W", -7.87, -14.18, -4.73], ["W", -6.27, -12.62, -6.32], ["W", -4.71, -11.03, -7.88], ["W", -3.15, -9.45, -9.45], ["W", -7.85, -17.33, -1.59], ["W", -6.29, -15.74, -3.15], ["W", -4.72, -14.18, -4.73], ["W", -3.14, -12.6, -6.3], ["W", -1.57, -11.02, -7.88], ["W", -4.72, -17.32, -1.58], ["W", -3.15, -15.75, -3.15], ["W", -1.58, -14.17, -4.73], ["W", -0.01, -15.75, -3.15], ["W", -15.76, -9.45, -6.28], ["W", -14.21, -7.85, -7.84], ["W", -14.19, -11.03, -4.7], ["W", -12.62, -9.46, -6.27], ["W", -11.0, -7.86, -7.83], ["W", -14.19, -14.18, -1.56], ["W", -12.62, -12.6, -3.14], ["W", -11.04, -11.03, -4.71], ["W", -9.47, -9.43, -6.31], ["W", -7.86, -7.87, -7.88], ["W", -6.29, -6.3, -9.45], ["W", -12.63, -15.75, 0.01], ["W", -11.05, -14.15, -1.59], ["W", -9.48, -12.61, -3.13], ["W", -6.27, -9.43, -6.33], ["W", -4.72, -7.87, -7.88], ["W", -3.14, -6.3, -9.46], ["W", -11.06, -17.35, 1.61], ["W", -7.85, -14.15, -1.59], ["W", -6.28, -12.62, -3.13], ["W", -4.71, -11.02, -4.73], ["W", -3.14, -9.45, -6.3], ["W", -1.58, -7.87, -7.87], ["W", -7.86, -17.35, 1.6], ["W", -6.29, -15.76, 0.0], ["W", -4.72, -14.18, -1.58], ["W", -3.14, -12.6, -3.16], ["W", -1.57, -11.02, -4.73], ["W", -3.14, -15.75, 0.0], ["W", -1.58, -14.17, -1.58], ["W", -0.01, -12.6, -3.15], ["W", 0.0, -15.75, 0.0], ["W", -14.18, -7.88, -4.71], ["W", -12.61, -6.31, -6.28], ["W", -14.18, -11.03, -1.56], ["W", -12.62, -9.45, -3.14], ["W", -11.03, -7.88, -4.71], ["W", -9.44, -6.3, -6.29], ["W", -12.62, -12.6, 0.01], ["W", -11.04, -11.02, -1.56], ["W", -9.48, -9.43, -3.12], ["W", -7.87, -7.86, -4.72], ["W", -6.3, -6.29, -6.3], ["W", -4.72, -4.72, -7.88], ["W", -12.62, -15.75, 3.17], ["W", -11.06, -14.15, 1.61], ["W", -9.47, -12.58, 0.02], ["W", -7.88, -11.02, -1.56], ["W", -6.27, -9.43, -3.14], ["W", -4.71, -7.87, -4.73], ["W", -3.15, -6.3, -6.3], ["W", -9.46, -15.75, 3.17], ["W", -7.86, -14.16, 1.6], ["W", -6.32, -12.62, -0.01], ["W", -4.72, -11.03, -1.58], ["W", -3.14, -9.45, -3.16], ["W", -1.57, -7.87, -4.72], ["W", -6.3, -15.75, 3.15], ["W", -4.72, -14.19, 1.57], ["W", -3.12, -12.62, -0.02], ["W", -1.57, -11.03, -1.58], ["W", 0.0, -9.46, -3.15], ["W", -1.57, -14.18, 1.57], ["W", 0.01, -12.6, 0.0], ["W", 1.57, -14.18, 1.58], ["W", -15.76, -6.3, -3.14], ["W", -14.18, -7.88, -1.57], ["W", -12.61, -6.31, -3.14], ["W", -12.61, -9.45, 0.01], ["W", -11.03, -7.87, -1.57], ["W", -9.45, -6.29, -3.15], ["W", -7.86, -4.73, -4.73], ["W", -12.61, -12.61, 3.16], ["W", -11.04, -11.03, 1.59], ["W", -9.47, -9.45, 0.01], ["W", -7.87, -7.87, -1.57], ["W", -6.3, -6.29, -3.15], ["W", -4.72, -4.72, -4.73], ["W", -11.04, -14.18, 4.74], ["W", -9.47, -12.6, 3.17], ["W", -7.89, -11.02, 1.59], ["W", -6.33, -9.43, -0.01], ["W", -4.72, -7.87, -1.58], ["W", -3.16, -6.3, -3.15], ["W", -1.58, -4.72, -4.74], ["W", -9.48, -15.74, 6.31], ["W", -7.89, -14.17, 4.73], ["W", -6.33, -12.62, 3.17], ["W", -3.13, -9.43, -0.02], ["W", -1.58, -7.88, -1.57], ["W", -4.73, -14.18, 4.71], ["W", -3.13, -12.62, 3.17], ["W", -1.56, -11.02, 1.58], ["W", 0.0, -9.46, 0.0], ["W", -1.58, -14.17, 4.72], ["W", 0.0, -12.6, 3.15], ["W", -12.61, -12.6, 6.32], ["W", -14.18, -4.73, -1.57], ["W", -14.21, -7.9, 1.56], ["W", -12.61, -6.3, 0.0], ["W", -11.03, -4.73, -1.58], ["W", -12.62, -9.47, 3.16], ["W", -11.01, -7.91, 1.56], ["W", -9.45, -6.31, -0.01], ["W", -7.88, -4.73, -1.59], ["W", -6.3, -3.16, -3.16], ["W", -11.04, -11.03, 4.74], ["W", -9.47, -9.46, 3.16], ["W", -7.88, -7.88, 1.58], ["W", -6.3, -6.3, 0.0], ["W", -4.73, -4.72, -1.58], ["W", -3.16, -3.15, -3.15], ["W", -11.05, -14.17, 7.89], ["W", -9.47, -12.59, 6.32], ["W", -7.89, -11.03, 4.74], ["W", -6.33, -9.43, 3.18], ["W", -4.72, -7.86, 1.58], ["W", -3.16, -6.29, 0.0], ["W", -1.59, -4.73, -1.58], ["W", -7.93, -14.14, 7.86], ["W", -6.33, -12.57, 6.29], ["W", -4.73, -11.02, 4.74], ["W", -3.13, -9.43, 3.18], ["W", -1.57, -7.87, 1.58], ["W", -0.02, -6.32, 0.02], ["W", -3.13, -12.58, 6.29], ["W", -1.57, -11.02, 4.74], ["W", 0.01, -9.45, 3.15], ["W", 0.0, -12.6, 6.3], ["W", 1.57, -11.02, 4.73], ["W", -14.22, -4.7, 1.56], ["W", -11.04, -4.73, 1.54], ["W", -9.48, -3.18, -0.03], ["W", -12.61, -9.45, 6.32], ["W", -11.01, -7.91, 4.76], ["W", -9.44, -6.32, 3.16], ["W", -7.85, -4.76, 1.55], ["W", -6.28, -3.17, -0.03], ["W", -11.04, -11.02, 7.89], ["W", -9.46, -9.45, 6.31], ["W", -7.87, -7.89, 4.74], ["W", -6.29, -6.31, 3.15], ["W", -4.71, -4.73, 1.57], ["W", -3.15, -3.15, 0.0], ["W", -1.59, -1.57, -1.57], ["W", -9.48, -12.59, 9.47], ["W", -7.89, -11.01, 7.88], ["W", -6.31, -9.45, 6.31], ["W", -4.73, -7.87, 4.73], ["W", -3.15, -6.29, 3.15], ["W", -1.58, -4.72, 1.58], ["W", -0.03, -3.13, 0.02], ["W", -1.58, -7.87, 4.73], ["W", 0.0, -6.3, 3.16], ["W", -12.63, -3.13, 3.17], ["W", -12.61, -6.3, 6.33], ["W", -11.04, -4.73, 4.79], ["W", -7.86, -4.76, 4.76], ["W", -6.26, -3.17, 3.17], ["W", -4.7, -1.57, 1.57], ["W", -0.01, -18.89, -6.3]]}, "notes_on_the_results": {"doubts": ["In r²SCAN, PBEsol and LDA a higher range of η moves the value by over 20%."]}, "run_times": ["relaxations with the learned potential PET-MAD, and not DFT, 4 runs (200 atoms): 19 to 24 s each on 4 vCPUs (AMD EPYC).", "PBEsol relaxation, in VASP, 4 runs (200 atoms): 775 to 1,617 s each on 32 vCPUs (AMD EPYC).", "r²SCAN single point with optical matrix elements, in VASP, 6 runs (200 atoms): 2,029 to 3,679 s each on 32 vCPUs (AMD EPYC, Intel Xeon).", "PBEsol single point with optical matrix elements, in VASP, 6 runs (200 atoms): 1,462 to 2,895 s each on 32 vCPUs (AMD EPYC, Intel Xeon).", "LDA single point with optical matrix elements, in VASP, 6 runs (200 atoms): 1,051 to 2,220 s each on 32 vCPUs (AMD EPYC, Intel Xeon)."]}